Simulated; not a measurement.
{"formula": "CsPaBr6", "space_group": "R-3m", "property": "spin–orbit splittings at the band edges", "method": {"name": "r²SCAN with spin–orbit coupling", "program": "dft", "known_error": "In our tests on 11 semiconductors with no atom heavier than tellurium, r²SCAN's split-off energies were typically 5% under the measured ones (in Carrier and Wei, arXiv:cond-mat/0403409), while its gaps are usually too narrow, and its spin splittings have had only one test against measurement (Sakano et al., arXiv:1205.3005)."}, "notes": ["The bands, and so the gap, were made self-consistent with spin–orbit coupling, with no atom moved.", "The crystal has an inversion, which with time reversal keeps every level twofold, so no band's spins are split.", "Coordinates of k are in the reciprocal axes of the conventional cell.", "The remaining notes are on the crystal's structure and ground state.", "Few compounds of Pa have been made, so a missing competing phase is likelier than usual.", "Where empty 5f levels set the gap, that in r²SCAN+rVV10 can be far narrower than a hybrid functional's, and we haven't tested it against measurement.", "With spin–orbit coupling a gap in r²SCAN+rVV10 is usually too narrow, so it needn't be nearer the real one than the gap without."], "caution": "The crystal's structure or ground state is in some doubt; see the notes after the results.", "values": {"r²SCAN_gap_without_the_coupling_eV": 2.18, "r²SCAN_gap_with_the_coupling_eV": 1.97, "valence_top_at": "zone-boundary point k = (0, 0, 1.5)", "conduction_bottom_at": "zone-boundary point k = (0, 0, 1.5)", "valence_split_off_energy_eV": 0.26, "valence_spin_splitting_meV": 0, "valence_spin_splitting_coefficient_α_eV_Å": 0, "conduction_spin_splitting_meV": 0, "conduction_spin_splitting_coefficient_α_eV_Å": 0}, "structure": {"cell": {"a": 7.46, "c": 20.387}, "sites": [["Cs", "3a", 0, 0, 0], ["Pa", "3b", 0, 0, 0.5], ["Br", "18h", 0.1702, 0.8298, 0.4229]], "relaxed_in": "r²SCAN+rVV10", "starting_structure": "a calculated one from the Open Quantum Materials Database"}, "ground_state": {"method": "r²SCAN+rVV10", "program": "dft", "energy_above_hull_meV_per_atom": 63, "magnetic_order": "none"}, "notes_on_the_results": {"notes": ["Without the coupling, the valence edge at the zone-boundary point k = (0, 0, 1.5) has three levels within 294 meV. With it, the second pair of levels there lies 107 meV lower than the first, and the third 438 meV lower. That fits one threefold level which the crystal field has split, with a split-off energy of 264 meV, though the levels' orbitals weren't examined.", "Without the coupling, the conduction edge isn't a threefold level that lies clear of the other bands, so it gets no split-off energy.", "The remaining notes are on the crystal's structure and ground state.", "The crystal lies 63 meV per atom above another structure of this formula, one built by analogy with a form of CsTaI₆, in space group C2/c."]}, "run_times": {"this_property": ["r²SCAN single point, 2 runs (8 atoms): 4 s (3×3×3 k-mesh) and 10 s (5×5×5 k-mesh) on 4 vCPUs.", "r²SCAN single point with band energies, 2 runs (8 atoms, 3×3×3 k-mesh): 7 s (bands at 3 k-points) and 12 s (bands at 40 k-points) on 4 vCPUs (Intel Xeon).", "r²SCAN+SOC single point with band energies (8 atoms, 3×3×3 k-mesh, with a search for the band edges over many further k-points): 8 s on 16 vCPUs (AMD EPYC).", "Together these used 4.3 vCPU-minutes."]}}